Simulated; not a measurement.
{"material": "amorphous Sn₅₀In₁₈Si₁₈Ga₁₄ oxide", "family": "amorphous oxide semiconductors", "design": {"base": "Sn", "second": "In", "second_percent": 18, "third": "Ga", "third_percent": 14, "fourth": "Si", "fourth_percent": 18}, "nominal_atomic_percent": {"Ga": 4.93, "In": 6.34, "O": 64.79, "Si": 6.34, "Sn": 17.61}, "method": "One cell of this glass, which learned potentials quenched from the melt and DFT then relaxed. One cell's values scatter about the glass's. Springs kept the hot anions from pairing. So fast a quench leaves more disorder than a real glass has, and the composition may really crystallise or unmix. VASP then calculated the cells in r²SCAN+rVV10 at one k-point, without spin. A cell counts as relaxed if no force is over 0.15 eV/Å. A learned potential proposes how the ions follow a strain or a field, and directions in which it slides are pinned. That can leave one cell's modulus a fifth too high. The moduli are Voigt's averages, an upper bound. Neighbours are counted within 1.32 times the cation's usual distance to its three nearest anions, and their means are over the cations. The mean bond length averages each kind of bond's median. The formation energy is from the elements' crystals and molecules, whose runs had their own cutoff and k-meshes, with no correction. The electrons' responses are plain r²SCAN's. ε∞ is from our DFT code, by perturbation theory on a 3×3×3 mesh, with the cells as VASP had relaxed them. The ions' part of κ is VASP's, with Born charges from a finite field at one k-point. The spectrum is VASP's, of independent electrons on a 3×3×3 mesh, with the empty bands raised by HSE06's shift. Tauc's line is fitted where α is 30,000 to 200,000 per cm, and no gap is given where it ends well below the cells' lowest transitions. The index is at 633 nm, from our DFT code's ε∞, with that spectrum's dispersion.", "check_against_measurements": {"summary": "Against measurements on dense films and bulk glasses of oxides and oxynitrides, this method's mean error, and its root-mean-square error in a change, were: density 1% low and 5% (45 cases); Young's modulus 18% low and 21% (29 cases); index 1% high and 3% (34 cases); dielectric constant κ 3% low and 37% (76 cases); Tauc gap 13% low and 23% (31 cases, and 1 with no value). Over amorphous materials of all sorts, they were 1% high and 2% for 50 bond lengths, and 1% high and 13% for 53 coordination numbers. No formation energy or thermal conductivity was compared. Those cases had ε∞ from VASP's finite field at one k-point, so the index and κ with our DFT code's ε∞ haven't been compared with measurements.", "properties": {"density": {"bar": "met", "least_change_taken_as_resolved": "12%"}, "Young's modulus": {"bar": "missed, with an error in a change of 21% (23% among films), against a bar of 11% and 64% for predicting no change", "least_change_taken_as_resolved": "26%"}, "refractive index": {"bar": "missed, with an error in a change of 4.1% among films, against a bar of 3.5% and 19% for predicting no change", "least_change_taken_as_resolved": "7%"}, "dielectric constant κ": {"bar": "missed, with an error in a change of 37% (45% among films), against a bar of 15% and 90% for predicting no change", "least_change_taken_as_resolved": "57%"}, "mean bond length": {"bar": "missed, with an error in a change of 2.7% among films, against a bar of 2% and 22% for predicting no change", "least_change_taken_as_resolved": "4%"}, "mean coordination number": {"bar": "missed, with an error in a change of 13% (15% among films), against a bar of 10% and 69% for predicting no change", "least_change_taken_as_resolved": "17%"}}}, "atoms_in_the_cell": {"Ga": 5, "In": 7, "O": 66, "Si": 6, "Sn": 18}, "density_g_per_cm3": 5.876, "youngs_modulus_gpa": 108.786, "mean_coordination": 5.472, "mean_bond_length_angstrom": 2.015, "formation_energy_ev_per_atom": -1.971, "static_dielectric_constant": 13.357, "refractive_index": 2.01, "tauc_gap_ev": 2.833, "bulk_modulus_gpa": 101.755, "shear_modulus_gpa": 41.15, "electronic_dielectric_constant": 3.885, "hse06_gap_between_levels_at_gamma_ev": 2.405, "failures": [], "structure_from_the_learned_potential": {"cubic_cell_side_angstrom": 10.878, "positions_angstrom": {"Ga": [[5.332, 9.851, 2.885], [2.655, 1.22, 2.775], [8.16, 4.859, 8.374], [10.841, 9.067, 9.002], [5.943, 0.285, 10.666]], "In": [[10.84, 2.409, 8.148], [8.932, 6.677, 3.581], [6.885, 9.282, 5.487], [2.129, 6.307, 9.916], [9.729, 3.67, 2.342], [6.346, 6.037, 5.92], [4.783, 6.44, 2.67]], "O": [[2.673, 2.208, 4.337], [1.457, 5.485, 8.006], [5.496, 1.223, 6.469], [3.295, 3.147, 9.24], [0.893, 1.561, 9.809], [0.942, 9.186, 4.257], [6.977, 8.928, 3.423], [4.138, 10.509, 10.823], [5.434, 5.215, 4.258], [5.204, 7.906, 5.33], [1.247, 8.081, 1.889], [0.294, 7.347, 9.979], [6.394, 10.681, 1.539], [4.4, 8.224, 7.715], [0.893, 3.829, 2.812], [4.983, 2.016, 10.801], [1.781, 2.446, 7.053], [8.293, 7.421, 5.452], [0.709, 0.648, 5.425], [10.531, 3.908, 6.226], [9.536, 5.924, 1.445], [2.926, 7.247, 3.581], [3.537, 10.531, 2.69], [1.851, 10.685, 0.375], [5.913, 9.474, 9.564], [10.039, 2.264, 4.113], [7.49, 1.839, 4.8], [7.664, 0.784, 10.179], [7.03, 6.538, 2.556], [7.235, 7.253, 7.499], [8.824, 4.627, 4.011], [3.563, 0.514, 8.586], [9.897, 2.326, 0.69], [5.43, 5.332, 0.751], [8.109, 8.228, 0.355], [4.012, 5.511, 9.167], [3.099, 10.374, 6.063], [3.1, 8.074, 10.441], [1.86, 4.941, 0.528], [9.498, 5.893, 7.41], [7.426, 4.373, 6.674], [3.412, 4.59, 2.66], [7.714, 6.152, 9.781], [7.692, 10.178, 7.174], [2.307, 7.658, 6.112], [9.356, 0.133, 2.141], [2.066, 4.612, 5.446], [2.627, 2.465, 1.322], [9.203, 1.665, 6.932], [9.342, 3.556, 9.078], [0.878, 0.789, 2.516], [9.578, 8.423, 2.57], [7.858, 3.777, 1.189], [10.635, 7.869, 6.555], [1.696, 9.241, 8.321], [5.103, 2.354, 3.917], [9.151, 8.338, 8.459], [0.314, 6.602, 4.158], [6.773, 3.74, 9.393], [9.108, 10.341, 5.172], [10.276, 9.71, 10.702], [10.445, 10.411, 7.557], [5.712, 10.754, 4.448], [4.182, 3.289, 6.439], [4.224, 5.924, 6.536], [4.695, 8.374, 1.879]], "Si": [[3.932, 7.535, 6.34], [9.077, 0.02, 6.737], [5.949, 1.418, 4.919], [2.141, 4.033, 1.792], [9.007, 7.403, 7.033], [1.411, 7.726, 3.566]], "Sn": [[0.645, 6.024, 6.188], [7.335, 8.17, 9.308], [2.963, 9.201, 1.229], [0.004, 0.597, 0.622], [8.177, 2.625, 10.456], [0.925, 2.794, 5.086], [3.126, 4.477, 7.595], [7.464, 5.715, 0.853], [3.97, 3.902, 4.485], [2.957, 1.422, 10.329], [3.74, 9.419, 9.055], [8.014, 9.566, 1.889], [10.303, 7.74, 0.813], [10.45, 0.114, 3.869], [3.535, 1.286, 6.736], [4.945, 3.994, 10.202], [1.28, 9.589, 6.296], [8.666, 3.236, 5.494]]}}, "structure_relaxed_by_dft": {"cubic_cell_side_angstrom": 10.845, "positions_angstrom": {"Ga": [[5.366, 9.743, 2.843], [2.758, 1.183, 2.866], [8.214, 4.814, 8.343], [10.748, 9.218, 9.019], [5.926, 0.291, 10.629]], "In": [[10.791, 2.053, 8.169], [8.914, 6.647, 3.54], [6.891, 9.271, 5.47], [2.086, 6.292, 9.895], [9.681, 3.647, 2.302], [6.384, 6.032, 5.865], [4.809, 6.368, 2.637]], "O": [[2.615, 2.12, 4.474], [1.465, 5.524, 7.966], [5.454, 1.277, 6.327], [3.283, 3.145, 9.206], [0.944, 1.558, 9.926], [0.996, 9.09, 4.166], [7.028, 8.858, 3.396], [4.098, 10.518, 10.779], [5.467, 5.136, 4.234], [5.221, 7.866, 5.272], [1.271, 7.927, 1.817], [0.288, 7.398, 9.888], [6.414, 10.629, 1.513], [4.396, 8.229, 7.672], [0.883, 3.795, 2.85], [4.98, 2.034, 10.785], [1.67, 2.457, 7.006], [8.32, 7.387, 5.413], [0.63, 0.404, 5.683], [10.463, 4.117, 6.04], [9.533, 5.871, 1.383], [2.967, 7.192, 3.525], [3.574, 10.423, 2.699], [1.826, 10.563, 0.446], [5.855, 9.438, 9.565], [10.056, 2.199, 4.203], [7.379, 1.984, 4.575], [7.645, 0.763, 10.105], [7.024, 6.489, 2.526], [7.223, 7.321, 7.423], [8.75, 4.59, 3.911], [3.529, 0.552, 8.511], [9.85, 2.259, 0.741], [5.422, 5.312, 0.731], [8.075, 8.179, 0.33], [3.991, 5.518, 9.162], [3.204, 10.292, 5.976], [3.074, 8.07, 10.345], [1.831, 4.888, 0.531], [9.501, 5.948, 7.446], [7.438, 4.398, 6.645], [3.398, 4.546, 2.668], [7.686, 6.149, 9.692], [7.472, 10.229, 7.235], [2.352, 7.574, 6.085], [9.358, 0.128, 2.284], [2.122, 4.658, 5.415], [2.614, 2.412, 1.376], [9.015, 1.795, 6.84], [9.396, 3.475, 9.031], [0.936, 0.759, 2.67], [9.589, 8.368, 2.539], [7.831, 3.764, 1.127], [10.629, 7.907, 6.504], [1.604, 9.366, 8.242], [4.913, 2.244, 3.759], [9.122, 8.425, 8.381], [0.334, 6.533, 4.125], [6.781, 3.72, 9.327], [9.018, 10.316, 5.34], [10.189, 9.709, 10.781], [10.072, 10.791, 8.021], [5.756, 10.697, 4.371], [4.146, 3.281, 6.445], [4.29, 5.889, 6.541], [4.728, 8.286, 1.797]], "Si": [[3.981, 7.488, 6.31], [8.864, 0.137, 6.884], [5.895, 1.416, 4.774], [2.131, 3.987, 1.801], [9.003, 7.437, 6.997], [1.433, 7.624, 3.491]], "Sn": [[0.598, 6.009, 6.178], [7.304, 8.185, 9.242], [2.976, 9.116, 1.225], [0.059, 0.576, 0.788], [8.181, 2.593, 10.388], [0.915, 2.965, 5.041], [3.113, 4.485, 7.591], [7.455, 5.71, 0.8], [3.968, 3.882, 4.494], [2.963, 1.428, 10.316], [3.713, 9.434, 8.993], [8.047, 9.539, 1.859], [10.282, 7.695, 0.776], [10.428, 0.078, 4.017], [3.481, 1.282, 6.627], [4.954, 3.986, 10.144], [1.421, 9.436, 6.183], [8.601, 3.255, 5.428]]}}, "run_times": ["r²SCAN response to a field in our DFT code, 4 runs (97 to 102 atoms): 28 to 36 s each on one H100."]}